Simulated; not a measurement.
{"material": "amorphous SiO₂/largely crystalline HfO₂ with an oxide layer of 75% P and 25% La", "family": "dipole layers between amorphous silica and largely crystalline hafnia", "design": {"dopant": "La", "codopant": "P", "share": 75}, "added_cations_1e14_per_cm2": {"La": 1.81, "P": 5.44}, "method": "Learned potentials made this structure. NEP89 quenched the two films, and PET-MAD relaxed them, and then, with every mass set to 25 u, melted the middle of the stack at 5000 K, held it at 3200 K for 4.5 ps, cooled it to 1400 K in 9 ps and then to 100 K, and relaxed it. r²SCAN at 500 eV (PAW, Γ point, dipole correction) then relaxed it for up to 12 steps, towards 0.12 eV/Å. Atoms tagged 0 stayed where the potentials put them, and those tagged 2 moved as one body. The undoped stacks' and crystalline oxides' values were calculated beforehand in the DFT code, with the same PAW files. A threshold shift is the vacuum step of a blank, which is the same stack with a layer of HfO₂, less this stack's. In trials with P alone, no chain of bonds joined the silica to the hafnia in 3 of 16 cells. The shift of such a cell is that of two separate faces with the oxide between them, and not of a bonded gate stack.", "check_against_measurements": "This method missed its check: for six elements, differences between mean shifts were 0.32 V off, where 0.25 was allowed and predicting no change gives 0.44. That supports a large change's direction, and not its size. The other quantities are unchecked. No measured shift was compared for P.", "limits": "There is no silicon channel, gate metal or fixed charge, and the layer was put at the interface by hand. The potentials have no explicit long-range electrostatics. PET-MAD's energies favour large dipoles more than r²SCAN's do, so it probably exaggerates differences between layers. The slab's free faces can set its gap. The melt's height is fixed by an assumed volume for each oxide, which the added thickness mostly repeats.", "note": "This is one small glass. Its step scatters from glass to glass by 0.6 to 1.2 V, depending on the layer, so only the mean of many is a prediction. A state's shares are as the DFT code divides it among the atoms, and another division would give other shares.", "zero_of_the_shifts": "The blank only adds HfO₂ to HfO₂, which should shift nothing, yet its vacuum step lies 0.26 ± 0.05 V from that of the stack with no layer, for an unknown cause. So the zero of these shifts is unsure by about that much, and those from the blank were mostly more negative than the measured ones.", "threshold_shift_of_all_cells_V": {"mean": -0.51, "standard_error": 0.103, "cells": 127, "mean_from_the_stack_with_no_layer": -0.246}, "r2SCAN": {"vacuum_step_hafnia_less_silica_eV": -0.923, "slab_gap_eV": 4.247, "highest_filled_state_shares": {"O": 0.96, "Si": 0.0, "Hf": 0.02, "P": 0.02, "La": 0.0}, "lowest_empty_state_shares": {"O": 0.04, "Si": 0.0, "Hf": 0.0, "P": 0.0, "La": 0.95}, "threshold_shift_V": -0.938, "largest_force_left_eV_per_angstrom": 0.119, "dopants": {"La": {"effective_coordination_number": 4.97, "oxygen_bond_angstrom": 2.407, "share_of_its_oxygens_on_Si": 0.27, "share_of_its_oxygens_on_Hf": 0.18}, "P": {"effective_coordination_number": 3.93, "oxygen_bond_angstrom": 1.536, "share_of_its_oxygens_on_Si": 0.0, "share_of_its_oxygens_on_Hf": 0.75}}, "Si_O_Si_bridges": 47, "oxygens_on_one_Si": 2, "O_O_bonds": 0}, "structure_from_the_learned_potentials": {"cell_angstrom": [10.5, 10.5, 30.0], "elements": "O O O O Si O Si O O O O O Si O O Si Si Si O Si Si O O O Si O Si O O Si O O O Si O O O O O Si Si O O Si O O O O O Si Si O O O O O O Si Si O Si O O O Si Si O O Si O O Si O Hf Hf O O O O O O O O O O O O Hf O O Hf Hf O O O Hf Hf O O Hf O Hf Hf O Hf Hf Hf Hf O O Hf O Hf O O O O O O O O O O Hf O O O O Hf Hf Hf Hf O O O O Hf O Hf O O Hf O O O O O O O P O O O P O O O O P O P P O La O O O O P La", "tags": "01001111001000010100011011110001001000001110110010001011111100011010110121211222221112211222122211121112112111222212111121112122211212222221211111111111111111111111111111", "positions_angstrom": [[7.958, 3.794, 7.561], [6.096, 8.44, 9.947], [5.118, 6.359, 5.261], [9.864, 5.05, 6.01], [2.845, 9.829, 9.451], [0.829, 2.983, 9.78], [3.554, 4.048, 10.891], [6.164, 10.023, 11.974], [9.252, 0.925, 7.712], [0.346, 1.408, 5.579], [5.025, 3.913, 11.528], [6.62, 9.999, 7.575], [1.799, 3.466, 8.523], [5.679, 4.941, 7.349], [5.818, 0.955, 5.402], [0.364, 7.587, 11.929], [1.825, 1.175, 6.257], [5.92, 8.423, 11.561], [1.164, 7.209, 6.468], [4.845, 2.131, 5.952], [5.746, 4.946, 5.717], [6.577, 3.597, 9.611], [6.9, 2.162, 11.797], [1.703, 10.051, 6.262], [1.633, 1.926, 10.724], [4.462, 7.917, 12.126], [8.124, 6.34, 11.684], [6.644, 4.919, 14.981], [5.318, 7.782, 7.59], [0.31, 5.913, 7.042], [3.46, 8.271, 5.916], [2.717, 2.806, 11.57], [8.858, 8.914, 8.741], [5.643, 9.071, 8.524], [2.705, 9.266, 10.922], [2.117, 8.838, 8.341], [7.311, 4.863, 5.252], [4.976, 3.59, 5.2], [1.847, 2.175, 7.545], [2.095, 8.552, 6.742], [9.426, 7.492, 9.303], [0.225, 9.182, 12.42], [7.603, 0.49, 9.887], [9.296, 1.217, 6.082], [9.578, 6.666, 12.411], [3.227, 3.852, 9.279], [4.357, 10.012, 8.842], [9.771, 6.56, 8.067], [8.302, 6.66, 10.109], [6.4, 3.652, 8.033], [5.002, 7.804, 5.99], [8.697, 2.614, 5.506], [0.204, 7.655, 10.308], [8.28, 0.032, 5.533], [10.134, 0.109, 10.074], [7.562, 4.808, 11.804], [3.188, 5.567, 11.294], [8.9, 0.012, 9.003], [7.3, 0.635, 11.492], [1.812, 7.186, 12.534], [6.719, 10.214, 5.937], [3.318, 1.574, 5.679], [5.481, 2.404, 7.462], [0.86, 1.137, 11.967], [10.166, 0.033, 11.688], [8.514, 4.124, 6.064], [2.342, 0.883, 9.71], [6.064, 8.851, 5.313], [6.572, 3.642, 11.217], [7.02, 7.42, 12.208], [1.253, 4.799, 7.774], [3.393, 6.644, 12.505], [6.228, 2.416, 22.976], [8.791, 9.784, 20.513], [7.693, 2.414, 24.369], [9.199, 1.245, 17.053], [0.489, 7.552, 18.473], [0.975, 5.916, 22.979], [0.976, 9.421, 22.976], [0.978, 2.419, 22.986], [8.951, 9.429, 22.778], [3.74, 7.67, 24.735], [10.165, 0.708, 21.262], [10.067, 4.196, 21.163], [7.738, 3.817, 20.068], [6.546, 4.162, 24.798], [3.703, 9.43, 22.779], [3.727, 9.522, 20.716], [5.131, 2.519, 15.408], [3.738, 4.168, 24.745], [5.116, 7.664, 23.269], [7.698, 5.913, 24.367], [7.846, 0.946, 20.097], [1.301, 7.669, 24.788], [8.954, 2.417, 22.786], [5.11, 0.666, 23.268], [1.651, 3.212, 18.193], [4.346, 9.134, 18.81], [2.962, 2.878, 16.669], [10.36, 0.669, 23.271], [4.945, 0.588, 21.181], [5.919, 7.649, 18.971], [2.929, 10.292, 17.906], [6.551, 7.664, 24.794], [3.533, 5.616, 20.649], [6.213, 4.562, 18.792], [7.698, 9.418, 24.365], [4.191, 2.355, 20.437], [2.947, 0.854, 19.628], [9.991, 10.149, 18.831], [2.448, 5.916, 24.365], [6.225, 9.416, 22.979], [2.446, 2.418, 24.373], [8.985, 4.168, 24.742], [2.669, 3.736, 19.85], [1.294, 0.666, 24.797], [6.16, 6.231, 17.383], [4.046, 6.064, 13.841], [10.183, 7.776, 20.877], [6.766, 6.099, 20.074], [8.985, 0.666, 24.743], [9.073, 5.86, 18.693], [4.902, 4.157, 21.174], [8.672, 5.606, 20.528], [6.542, 0.666, 24.794], [7.327, 8.584, 20.041], [3.736, 0.669, 24.741], [1.297, 4.17, 24.8], [10.363, 7.669, 23.266], [9.095, 2.398, 20.7], [5.306, 6.318, 15.488], [10.362, 4.166, 23.274], [2.024, 8.895, 16.903], [8.952, 5.919, 22.782], [8.99, 7.67, 24.735], [3.705, 5.914, 22.782], [2.447, 9.421, 24.363], [3.703, 2.421, 22.787], [5.11, 4.163, 23.273], [4.484, 5.831, 19.021], [6.227, 5.912, 22.983], [10.049, 6.274, 17.021], [4.571, 7.67, 21.003], [7.936, 2.758, 15.081], [1.83, 8.931, 20.089], [2.99, 1.403, 14.559], [4.156, 0.668, 16.651], [7.686, 9.973, 15.43], [1.093, 6.938, 15.722], [0.933, 7.676, 19.893], [8.695, 7.782, 16.332], [1.728, 6.456, 20.359], [6.426, 7.876, 15.146], [2.344, 7.781, 15.882], [2.749, 8.546, 14.608], [7.221, 3.777, 17.172], [6.694, 8.916, 17.426], [9.0, 4.976, 15.834], [3.784, 1.948, 15.735], [10.39, 2.236, 19.015], [7.744, 4.109, 15.71], [10.237, 0.94, 18.066], [1.197, 1.014, 17.493], [2.827, 10.078, 13.018], [5.28, 2.747, 18.87], [3.561, 6.994, 16.39], [8.702, 0.335, 12.267], [0.829, 4.733, 17.53], [7.446, 8.63, 16.09], [6.868, 1.296, 16.678]]}, "structure_after_r2SCAN": {"cell_angstrom": [10.5, 10.5, 30.0], "elements": "O O O O Si O Si O O O O O Si O O Si Si Si O Si Si O O O Si O Si O O Si O O O Si O O O O O Si Si O O Si O O O O O Si Si O O O O O O Si Si O Si O O O Si Si O O Si O O Si O Hf Hf O O O O O O O O O O O O Hf O O Hf Hf O O O Hf Hf O O Hf O Hf Hf O Hf Hf Hf Hf O O Hf O Hf O O O O O O O O O O Hf O O O O Hf Hf Hf Hf O O O O Hf O Hf O O Hf O O O O O O O P O O O P O O O O P O P P O La O O O O P La", "tags": "01001111001000010100011011110001001000001110110010001011111100011010110121211222221112211222122211121112112111222212111121112122211212222221211111111111111111111111111111", "positions_angstrom": [[7.958, 3.794, 7.561], [6.091, 8.438, 9.944], [5.118, 6.359, 5.261], [9.864, 5.05, 6.01], [2.843, 9.833, 9.457], [0.832, 2.986, 9.775], [3.548, 4.057, 10.844], [6.156, 10.02, 11.962], [9.252, 0.925, 7.712], [0.346, 1.408, 5.579], [5.007, 3.951, 11.506], [6.62, 9.999, 7.575], [1.799, 3.466, 8.523], [5.679, 4.941, 7.349], [5.818, 0.955, 5.402], [0.311, 7.593, 11.896], [1.825, 1.175, 6.257], [5.895, 8.426, 11.558], [1.164, 7.209, 6.468], [4.845, 2.131, 5.952], [5.746, 4.946, 5.717], [6.575, 3.598, 9.608], [6.864, 2.162, 11.787], [1.703, 10.051, 6.262], [1.642, 1.929, 10.724], [4.434, 7.891, 12.087], [8.091, 6.341, 11.673], [6.23, 4.844, 14.987], [5.318, 7.782, 7.59], [0.31, 5.913, 7.042], [3.46, 8.271, 5.916], [2.711, 2.837, 11.55], [8.858, 8.914, 8.741], [5.643, 9.071, 8.524], [2.688, 9.282, 10.929], [2.117, 8.838, 8.341], [7.311, 4.863, 5.252], [4.976, 3.59, 5.2], [1.847, 2.175, 7.545], [2.095, 8.552, 6.742], [9.397, 7.486, 9.294], [0.181, 9.182, 12.388], [7.592, 0.489, 9.882], [9.296, 1.217, 6.082], [9.545, 6.666, 12.387], [3.247, 3.818, 9.236], [4.357, 10.012, 8.842], [9.771, 6.56, 8.067], [8.27, 6.659, 10.097], [6.4, 3.652, 8.033], [5.002, 7.804, 5.99], [8.697, 2.614, 5.506], [0.173, 7.664, 10.283], [8.28, 0.032, 5.533], [10.128, 0.117, 10.062], [7.542, 4.808, 11.804], [3.165, 5.597, 11.13], [8.889, 0.012, 9.002], [7.28, 0.64, 11.487], [1.766, 7.18, 12.433], [6.719, 10.214, 5.937], [3.318, 1.574, 5.679], [5.481, 2.404, 7.462], [0.854, 1.142, 11.953], [10.154, 0.054, 11.674], [8.514, 4.124, 6.064], [2.344, 0.888, 9.701], [6.064, 8.851, 5.313], [6.55, 3.648, 11.214], [7.001, 7.43, 12.199], [1.253, 4.799, 7.774], [3.328, 6.634, 12.372], [5.587, 2.411, 22.965], [8.183, 9.77, 20.512], [7.051, 2.408, 24.358], [8.655, 1.156, 17.049], [-0.085, 7.552, 18.438], [0.334, 5.911, 22.968], [0.334, 9.416, 22.965], [0.336, 2.414, 22.975], [8.309, 9.424, 22.767], [3.098, 7.665, 24.724], [9.545, 0.704, 21.253], [9.475, 4.18, 21.146], [7.168, 3.811, 20.058], [5.904, 4.157, 24.787], [3.061, 9.425, 22.768], [3.136, 9.509, 20.706], [4.602, 2.565, 15.521], [3.096, 4.163, 24.734], [4.474, 7.659, 23.258], [7.056, 5.908, 24.356], [7.271, 0.936, 20.02], [0.659, 7.664, 24.777], [8.312, 2.412, 22.776], [4.468, 0.661, 23.257], [1.069, 3.167, 18.182], [3.817, 9.126, 18.826], [2.355, 2.768, 16.654], [9.718, 0.664, 23.26], [4.335, 0.583, 21.178], [5.353, 7.622, 18.963], [2.392, 10.25, 17.88], [5.909, 7.659, 24.783], [2.948, 5.621, 20.621], [5.663, 4.538, 18.791], [7.056, 9.413, 24.354], [3.601, 2.346, 20.415], [2.387, 0.837, 19.588], [9.407, 10.078, 18.848], [1.806, 5.911, 24.354], [5.583, 9.41, 22.968], [1.805, 2.412, 24.362], [8.344, 4.163, 24.731], [2.087, 3.72, 19.809], [0.652, 0.661, 24.786], [5.647, 6.17, 17.391], [3.841, 5.993, 13.721], [9.593, 7.774, 20.841], [6.198, 6.077, 20.072], [8.343, 0.661, 24.732], [8.509, 5.855, 18.674], [4.291, 4.152, 21.158], [8.104, 5.61, 20.513], [5.901, 0.661, 24.783], [6.726, 8.569, 20.068], [3.094, 0.664, 24.73], [0.655, 4.165, 24.789], [9.721, 7.664, 23.255], [8.506, 2.389, 20.676], [4.864, 6.195, 15.481], [9.72, 4.161, 23.263], [1.702, 8.683, 16.975], [8.311, 5.914, 22.771], [8.348, 7.665, 24.724], [3.063, 5.909, 22.771], [1.805, 9.416, 24.352], [3.061, 2.416, 22.776], [4.468, 4.158, 23.262], [3.927, 5.848, 19.013], [5.585, 5.907, 22.972], [9.509, 6.25, 17.008], [3.965, 7.652, 21.015], [7.437, 2.651, 15.128], [1.244, 8.932, 20.055], [2.582, 1.368, 14.512], [3.644, 0.605, 16.624], [7.094, 9.942, 15.418], [0.555, 6.912, 15.688], [0.348, 7.677, 19.862], [8.143, 7.739, 16.277], [1.135, 6.457, 20.335], [5.865, 7.831, 15.13], [1.887, 7.615, 15.877], [2.348, 8.434, 14.655], [6.736, 3.712, 17.206], [6.159, 8.854, 17.417], [8.55, 4.854, 15.863], [3.274, 1.914, 15.748], [9.833, 2.166, 18.994], [7.282, 4.008, 15.746], [9.682, 0.85, 18.068], [0.628, 0.869, 17.484], [2.731, 9.955, 13.089], [4.708, 2.726, 18.858], [3.019, 6.673, 16.3], [8.691, 0.358, 12.256], [0.294, 4.721, 17.563], [6.891, 8.59, 16.065], [6.324, 1.243, 16.759]]}, "run_times": ["melt and quench of 2 cells with the learned potential PET-MAD, 64 runs (170 atoms): 2,454 to 5,757 s each on 4 vCPUs (AMD EPYC, Intel Xeon).", "r²SCAN relaxation, 128 runs (170 atoms): 108 to 1,222 s each on 16 vCPUs (AMD EPYC, Intel Xeon).", "HSE06 single point, 4 runs (170 atoms): 408 to 921 s each on 16 vCPUs (AMD EPYC, Intel Xeon)."]}